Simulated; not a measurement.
{"material": "amorphous Mg₀.₈Si₀.₂O₁.₂ on Si", "family": "amorphous insulators on silicon, germanium and other cubic channels", "design": {"channel": "Si", "host": "Mg", "guest": "Si", "share": 0.2, "nitrogen": 0}, "what": "one cell of amorphous Mg₀.₈Si₀.₂O₁.₂", "formula": "Mg48O72Si12", "method": "Quenched from the melt with the learned potential PET-MAD, which also gave the vibrations, and relaxed with its cell in r²SCAN (our DFT code). The gap with vibrations is from one snapshot, so its difference from the gap at rest is noisy. A gap is at Γ. It passes over one filled level for every 20 anions, and up to as many empty ones that are spread over fewer than ten atoms. The optical permittivity is from r²SCAN in VASP.", "check_against_measurements": {"summary": "This method failed its check, against internal photoemission from one group on 12 channels and photoemission from seven groups on silicon. Between channels, a change in the insulator's conduction edge over the channel's valence edge was 0.68 eV off (root mean square), where 0.5 was allowed and predicting no change gives 0.70. A change of insulator was 0.69 eV off for electrons, against 0.64, and 0.87 for holes, against 0.92. Without silica, both were about twice as far off as predicting no change. Against internal photoemission, the conduction edges of insulators other than silica lay 0.5 eV too low on silicon, on average, and 0.5 eV too high on germanium. Barriers for holes were 0.7 eV too high on average, and Al₂O₃'s and HfO₂'s on silicon 0.9 to 2.3 eV too high. Nine of the alloy channels weren't compared, SiGe among them. The channel's gap, which the barrier for electrons subtracts, is unchecked, as are the density, the permittivity and the bonds.", "properties": {}}, "caveats": ["By our own rule, a cell is partly crystallised if its cations' strongest Bragg peak is over half a perfect crystal's. Glassy ones have 0.15 to 0.4 of it, and some lie between.", "The hybrid's gaps of these glasses can miss those of real films by about 2 eV either way. Silica's is 9.9 eV against a measured 8.9 (Afanas'ev and Stesmans, 2000)."], "quench_ps": 14.4, "partly_crystallised": false, "density_g_cm3": 2.842, "optical_permittivity_zz": 2.682, "gap_ev": {"r2scan": 3.921, "hse06": 4.93, "dielectric_dependent_pbe0": 6.843, "dielectric_dependent_pbe0_with_vibrations": 6.678}, "cations": {"Mg": {"anions_around": 4.688, "median_bond_angstrom": 2.029}, "Si": {"anions_around": 4.0, "median_bond_angstrom": 1.632}}, "largest_force_left_ev_angstrom": 0.017, "structure_from_learned_potential": {"lattice_angstrom": [[11.581, 0.0, 0.0], [0.0, 11.581, 0.0], [0.0, 0.0, 11.581]], "sites_fractional": [["Mg", 0.8349, 0.1946, 0.5763], ["Mg", 0.1452, 0.5188, 0.333], ["O", 0.0626, 0.2362, 0.0894], ["O", 0.0375, 0.9089, 0.4036], ["O", 0.2953, 0.5255, 0.8796], ["O", 0.4994, 0.075, 0.6507], ["Si", 0.0886, 0.2054, 0.586], ["Mg", 0.257, 0.5574, 0.0527], ["Mg", 0.0256, 0.6476, 0.1094], ["O", 0.2442, 0.7597, 0.5857], ["O", 0.4917, 0.6487, 0.9706], ["Mg", 0.2589, 0.7525, 0.4163], ["O", 0.8488, 0.834, 0.6451], ["Mg", 0.9599, 0.8396, 0.7745], ["O", 0.0072, 0.4177, 0.3277], ["O", 0.2828, 0.4945, 0.4353], ["Mg", 0.9098, 0.8602, 0.0776], ["O", 0.9498, 0.0931, 0.2879], ["Mg", 0.4742, 0.7709, 0.2686], ["O", 0.268, 0.9633, 0.1042], ["O", 0.669, 0.0216, 0.8382], ["O", 0.7535, 0.5377, 0.0207], ["O", 0.059, 0.0987, 0.495], ["Mg", 0.4885, 0.408, 0.6964], ["O", 0.3842, 0.9651, 0.457], ["O", 0.8957, 0.7223, 0.1815], ["O", 0.568, 0.5037, 0.8021], ["Mg", 0.9968, 0.7637, 0.322], ["Mg", 0.6699, 0.9889, 0.1846], ["O", 0.0876, 0.8195, 0.1677], ["Si", 0.7589, 0.4054, 0.0707], ["Si", 0.9593, 0.0682, 0.9105], ["Mg", 0.4976, 0.0192, 0.8181], ["O", 0.7332, 0.1448, 0.1966], ["O", 0.2481, 0.7692, 0.8058], ["Mg", 0.8618, 0.6474, 0.9269], ["Si", 0.349, 0.3293, 0.1662], ["Mg", 0.7162, 0.4619, 0.8542], ["Mg", 0.7525, 0.7737, 0.253], ["Si", 0.0542, 0.0409, 0.3605], ["O", 0.8357, 0.2736, 0.4315], ["O", 0.0973, 0.911, 0.6898], ["Mg", 0.3291, 0.9839, 0.2993], ["Mg", 0.7717, 0.9885, 0.7028], ["O", 0.3811, 0.4475, 0.0988], ["Mg", 0.047, 0.2721, 0.9265], ["Mg", 0.1727, 0.1114, 0.0776], ["Mg", 0.5733, 0.6701, 0.8186], ["O", 0.4697, 0.3153, 0.9022], ["Mg", 0.3803, 0.7668, 0.9232], ["O", 0.2534, 0.7359, 0.0385], ["Mg", 0.0625, 0.3818, 0.1723], ["O", 0.6072, 0.1366, 0.4574], ["O", 0.8784, 0.3618, 0.1297], ["Mg", 0.277, 0.3685, 0.5538], ["O", 0.7043, 0.1802, 0.6804], ["O", 0.8408, 0.732, 0.4068], ["O", 0.0184, 0.679, 0.7284], ["O", 0.1797, 0.0773, 0.3031], ["O", 0.4752, 0.7462, 0.7033], ["O", 0.1127, 0.6691, 0.4069], ["Mg", 0.56, 0.9761, 0.4042], ["O", 0.425, 0.679, 0.4105], ["Mg", 0.7888, 0.1072, 0.365], ["Mg", 0.5617, 0.6902, 0.5613], ["Mg", 0.3348, 0.6443, 0.6853], ["Mg", 0.8407, 0.3794, 0.299], ["Mg", 0.439, 0.9853, 0.0695], ["O", 0.4438, 0.5443, 0.5853], ["O", 0.9123, 0.999, 0.8005], ["Si", 0.5895, 0.1715, 0.5958], ["Mg", 0.6194, 0.5222, 0.2757], ["O", 0.1259, 0.313, 0.502], ["O", 0.4877, 0.8956, 0.9379], ["O", 0.7246, 0.8626, 0.091], ["O", 0.3161, 0.9547, 0.6957], ["O", 0.3413, 0.2331, 0.4657], ["Si", 0.2218, 0.8495, 0.6918], ["Mg", 0.2224, 0.0715, 0.7928], ["O", 0.9672, 0.7913, 0.9355], ["O", 0.1377, 0.5404, 0.1664], ["O", 0.1981, 0.1599, 0.6565], ["Si", 0.234, 0.4442, 0.7809], ["Mg", 0.2085, 0.2377, 0.3654], ["Mg", 0.3397, 0.0964, 0.5654], ["Si", 0.4131, 0.5415, 0.4462], ["O", 0.3157, 0.2296, 0.0614], ["O", 0.8457, 0.5345, 0.7909], ["O", 0.3263, 0.3643, 0.7149], ["Si", 0.4193, 0.2045, 0.9627], ["Mg", 0.0881, 0.6354, 0.5756], ["O", 0.9246, 0.5515, 0.5334], ["O", 0.5945, 0.8531, 0.5197], ["Mg", 0.0092, 0.5144, 0.7992], ["O", 0.7117, 0.7303, 0.8884], ["Mg", 0.9644, 0.3819, 0.4863], ["O", 0.7204, 0.9346, 0.3347], ["O", 0.2317, 0.3393, 0.2397], ["Mg", 0.6657, 0.8859, 0.9349], ["Si", 0.222, 0.8307, 0.1395], ["O", 0.1178, 0.3817, 0.8267], ["O", 0.6649, 0.3935, 0.1757], ["O", 0.9344, 0.0218, 0.0401], ["Mg", 0.1092, 0.7082, 0.8863], ["O", 0.7153, 0.3269, 0.9605], ["Mg", 0.4588, 0.4811, 0.941], ["O", 0.3626, 0.1072, 0.88], ["Mg", 0.9791, 0.9483, 0.5652], ["Mg", 0.4542, 0.8938, 0.603], ["O", 0.1012, 0.0974, 0.9054], ["O", 0.7666, 0.5193, 0.3586], ["Mg", 0.6002, 0.2366, 0.1509], ["Si", 0.8119, 0.6027, 0.4593], ["O", 0.3001, 0.8106, 0.2585], ["O", 0.7161, 0.6257, 0.561], ["O", 0.52, 0.1343, 0.0359], ["O", 0.4954, 0.9504, 0.2317], ["O", 0.6081, 0.6815, 0.2197], ["O", 0.0296, 0.5756, 0.9564], ["O", 0.504, 0.4605, 0.3797], ["O", 0.8279, 0.0296, 0.5374], ["Mg", 0.7298, 0.1823, 0.864], ["Mg", 0.8474, 0.6561, 0.6733], ["O", 0.455, 0.2691, 0.237], ["Mg", 0.6422, 0.6788, 0.0497], ["Mg", 0.7628, 0.866, 0.4912], ["O", 0.1917, 0.5321, 0.6761], ["O", 0.9734, 0.2531, 0.6448], ["Mg", 0.4922, 0.2862, 0.409], ["O", 0.8968, 0.195, 0.905], ["Mg", 0.9036, 0.1671, 0.1354], ["O", 0.537, 0.2994, 0.5841]]}, "structure_after_r2scan": {"lattice_angstrom": [[11.471, -0.049, -0.138], [-0.049, 11.612, 0.055], [-0.138, 0.055, 11.652]], "sites_fractional": [["Mg", 0.8346, 0.196, 0.5801], ["Mg", 0.1468, 0.5224, 0.3371], ["O", 0.0565, 0.2362, 0.0894], ["O", 0.0306, 0.9056, 0.4074], ["O", 0.3073, 0.5319, 0.8621], ["O", 0.5003, 0.0716, 0.6435], ["Si", 0.0927, 0.2018, 0.5826], ["Mg", 0.229, 0.5476, 0.0361], ["Mg", 0.0282, 0.6543, 0.1095], ["O", 0.2432, 0.7596, 0.5922], ["O", 0.4998, 0.6484, 0.9723], ["Mg", 0.2649, 0.7655, 0.4227], ["O", 0.8501, 0.833, 0.6445], ["Mg", 0.9594, 0.8408, 0.7783], ["O", 0.0093, 0.4169, 0.3321], ["O", 0.2848, 0.4827, 0.4382], ["Mg", 0.9085, 0.8619, 0.0787], ["O", 0.9455, 0.0915, 0.2903], ["Mg", 0.4726, 0.7687, 0.2701], ["O", 0.265, 0.9658, 0.1047], ["O", 0.6625, 0.0223, 0.8334], ["O", 0.76, 0.5401, 0.0185], ["O", 0.0589, 0.0936, 0.4959], ["Mg", 0.492, 0.4112, 0.6949], ["O", 0.3756, 0.9476, 0.4563], ["O", 0.8929, 0.7216, 0.181], ["O", 0.5741, 0.5042, 0.8031], ["Mg", 0.9983, 0.7609, 0.3233], ["Mg", 0.6675, 0.9913, 0.1871], ["O", 0.0852, 0.8231, 0.168], ["Si", 0.7586, 0.4089, 0.0712], ["Si", 0.954, 0.0702, 0.9088], ["Mg", 0.4866, 0.0144, 0.8128], ["O", 0.7302, 0.1479, 0.1985], ["O", 0.255, 0.7715, 0.8104], ["Mg", 0.8618, 0.6507, 0.9248], ["Si", 0.3431, 0.3296, 0.158], ["Mg", 0.724, 0.4607, 0.853], ["Mg", 0.7525, 0.7767, 0.2552], ["Si", 0.0506, 0.0364, 0.3627], ["O", 0.8369, 0.2733, 0.4342], ["O", 0.1031, 0.9172, 0.6989], ["Mg", 0.3277, 0.9836, 0.2976], ["Mg", 0.7658, 0.9839, 0.7017], ["O", 0.3645, 0.4481, 0.0876], ["Mg", 0.0454, 0.2726, 0.9258], ["Mg", 0.1681, 0.1126, 0.0778], ["Mg", 0.5778, 0.6696, 0.8218], ["O", 0.4686, 0.3169, 0.906], ["Mg", 0.3838, 0.7629, 0.932], ["O", 0.2493, 0.7396, 0.0386], ["Mg", 0.0595, 0.382, 0.1761], ["O", 0.6054, 0.1392, 0.4554], ["O", 0.877, 0.3642, 0.1349], ["Mg", 0.2909, 0.3468, 0.5474], ["O", 0.7001, 0.1895, 0.6785], ["O", 0.8406, 0.7305, 0.4071], ["O", 0.0226, 0.6883, 0.7305], ["O", 0.1752, 0.0709, 0.3036], ["O", 0.48, 0.7453, 0.704], ["O", 0.1193, 0.6725, 0.4091], ["Mg", 0.5605, 0.9747, 0.4054], ["O", 0.4228, 0.6768, 0.411], ["Mg", 0.787, 0.1098, 0.3686], ["Mg", 0.5633, 0.6877, 0.5641], ["Mg", 0.3362, 0.641, 0.6947], ["Mg", 0.8419, 0.3799, 0.3029], ["Mg", 0.4362, 0.9866, 0.0703], ["O", 0.446, 0.5465, 0.5871], ["O", 0.9074, 0.9963, 0.8017], ["Si", 0.5848, 0.1744, 0.5919], ["Mg", 0.617, 0.5228, 0.2762], ["O", 0.1313, 0.306, 0.4973], ["O", 0.4849, 0.8971, 0.942], ["O", 0.7215, 0.8654, 0.0943], ["O", 0.324, 0.9531, 0.6977], ["O", 0.3429, 0.2149, 0.4526], ["Si", 0.2262, 0.8497, 0.6965], ["Mg", 0.2156, 0.0681, 0.7908], ["O", 0.9693, 0.7889, 0.9409], ["O", 0.1333, 0.5416, 0.172], ["O", 0.2053, 0.1572, 0.6527], ["Si", 0.2373, 0.4426, 0.7747], ["Mg", 0.2043, 0.2337, 0.3586], ["Mg", 0.3374, 0.0841, 0.5604], ["Si", 0.4129, 0.5395, 0.4488], ["O", 0.3113, 0.2267, 0.0564], ["O", 0.8561, 0.537, 0.7955], ["O", 0.3277, 0.3649, 0.7086], ["Si", 0.4164, 0.2037, 0.9606], ["Mg", 0.0907, 0.6415, 0.576], ["O", 0.9286, 0.5529, 0.5349], ["O", 0.5967, 0.8513, 0.5205], ["Mg", 0.0249, 0.5239, 0.7981], ["O", 0.7161, 0.7384, 0.8898], ["Mg", 0.9706, 0.3816, 0.4897], ["O", 0.7202, 0.9354, 0.3365], ["O", 0.2283, 0.3334, 0.2334], ["Mg", 0.6628, 0.891, 0.9369], ["Si", 0.2205, 0.8325, 0.1395], ["O", 0.1267, 0.3814, 0.8346], ["O", 0.6605, 0.4001, 0.1701], ["O", 0.9259, 0.0246, 0.0375], ["Mg", 0.1169, 0.7205, 0.8922], ["O", 0.7173, 0.3281, 0.962], ["Mg", 0.4598, 0.4828, 0.9429], ["O", 0.3596, 0.1084, 0.8755], ["Mg", 0.9782, 0.9488, 0.5704], ["Mg", 0.4575, 0.8884, 0.6032], ["O", 0.0977, 0.097, 0.9065], ["O", 0.7662, 0.5174, 0.361], ["Mg", 0.5988, 0.2405, 0.1457], ["Si", 0.8128, 0.6014, 0.4603], ["O", 0.2999, 0.8105, 0.2575], ["O", 0.7187, 0.6233, 0.5611], ["O", 0.5177, 0.1338, 0.036], ["O", 0.4937, 0.9526, 0.2342], ["O", 0.6076, 0.6828, 0.2215], ["O", 0.0614, 0.5778, 0.9575], ["O", 0.5048, 0.4615, 0.3823], ["O", 0.8252, 0.0313, 0.5418], ["Mg", 0.7228, 0.1837, 0.8595], ["Mg", 0.8529, 0.6555, 0.6727], ["O", 0.4547, 0.2758, 0.2289], ["Mg", 0.6489, 0.6839, 0.0538], ["Mg", 0.7647, 0.8648, 0.4907], ["O", 0.1799, 0.5308, 0.6779], ["O", 0.9805, 0.2512, 0.6431], ["Mg", 0.4904, 0.2849, 0.4007], ["O", 0.8933, 0.1963, 0.8947], ["Mg", 0.8997, 0.1664, 0.1383], ["O", 0.5246, 0.2992, 0.5801]]}, "run_times": ["r²SCAN and HSE06 on the channel's crystal in our DFT code (8 atoms): 26 s on 16 vCPUs (Intel Xeon).", "melt, quench and vibrations of the glass with PET-MAD, 6 runs (132 atoms): 2,830 to 3,625 s each on 4 vCPUs (AMD EPYC).", "r²SCAN relaxation of the glass in our DFT code, 6 runs (132 atoms): 139 to 285 s each on 16 vCPUs (AMD EPYC, Intel Xeon).", "levels of the glass in our DFT code, once with HSE06 and twice with dielectric-dependent PBE0, 6 runs (132 atoms): 309 to 537 s each on 16 vCPUs (AMD EPYC, Intel Xeon).", "melt and quench of the insulator on the channel with PET-MAD, 9 runs (247 atoms): 826 to 21,298 s each on 16 vCPUs (AMD EPYC, Intel Xeon).", "r²SCAN relaxation of the stack in our DFT code, 9 runs (247 atoms): 110 to 315 s each on 16 vCPUs (AMD EPYC, Intel Xeon).", "melt and quench of the insulator on the channel with PET-MAD, with no result as it passed its time limit: 21,604 s on 16 vCPUs (AMD EPYC)."]}